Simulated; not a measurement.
{"formula": "Cs2RuCl2F4", "space_group": "Fmmm", "property": "magnetic ground state among collinear orders", "method": {"name": "r²SCAN", "program": "dft", "known_error": "On insulators without a U in our tests, it told rightly whether a magnet has a net moment or is an antiferromagnet in 124 of 135, missed measured ordered moments by 0.4 μB on average, and gave an order to 9 of 22 that really have none. Its competing phases and elements may have used any of our builds. Put on one zero, their energies agreed within 0.13 meV per atom in nine of ten, but about one magnetic run in fifty ended in another state."}, "notes": ["The moments are spins alone, and a site's is that within a sphere whose radius is about 0.4 of its atom's shortest bond. That holds only a third to three quarters of a 4d or 5d ion's spin.", "A label such as F2 counts that element's sites, in the structure's order."], "caution": "Some of these results are doubtful; see the notes after them.", "values": {"magnetic_order": "antiferromagnetic", "kind_of_order_is_decided_in_this_method": true, "net_moment_μB_per_formula_unit": 0.0, "site_moments_μB": {"Ru": [1.15, -1.15], "F2": [0.03, -0.03], "F1": [0.11, -0.11]}, "list_of_orders_from_another_structure_or_filling": [{"order": "spins opposed in half of the Ru–Ru pairs at 6.51 Å and half at 7.02 Å", "energy_meV_per_magnetic_atom": -124}, {"order": "spins opposed in half of the Ru–Ru pairs at 6.51 Å and 3/4 at 7.02 Å", "energy_meV_per_magnetic_atom": -124}, {"order": "the ground state's order (spins opposed in half of the Ru–Ru pairs at 6.51 Å and all at 7.02 Å)", "energy_meV_per_magnetic_atom": -89}, {"order": "parallel spins", "energy_meV_per_magnetic_atom": 0}, {"order": "spins opposed in all of the Ru–Ru pairs at 6.51 Å and none at 7.02 Å", "energy_meV_per_magnetic_atom": 22}]}, "structure": {"cell": {"a": 8.482, "b": 9.594, "c": 10.293}, "sites": [["Cs", "8f", 0.25, 0.25, 0.25], ["Ru", "4a", 0, 0, 0], ["Cl", "8g", 0.2761, 0, 0], ["F", "8h", 0, 0.1973, 0], ["F", "8i", 0, 0, 0.1904]], "relaxed_in": "r²SCAN", "starting_structure": "a calculated one from the Alexandria database"}, "ground_state": {"method": "r²SCAN", "program": "dft", "energy_above_hull_meV_per_atom": 9}, "notes_on_the_results": {"notes": ["By their coarse meshes of k-points, the list's energies can be several meV off.", "The crystal's relaxation began in space group I4/mmm with 9 atoms in the primitive cell, and didn't keep that symmetry.", "Spins are opposed in all of the Ru–Ru pairs at 6.40 Å and in none at 6.67 Å. The spins form alternating (010) layers, 4.8 Å apart. In the usual tetragonal axes of the undistorted crystal, they are (110) layers. With its spins parallel, the net moment is 2.00 μB per formula unit, which counts the spin outside the spheres too.", "This is the lowest state found from eight collinear starts. The list's distances and energies, per Ru, are from rougher runs with fewer k-points, on the structure to which parallel spins first relaxed. With the two compared states relaxed and with the full k-points, this state lies 1.5 meV per Ru below parallel spins. The order that is lowest in the list ends 4.0 meV per Ru above this one. The list leaves out the state without moments, which lies at +844. In the list, the states at 0 and +22 are metals.", "Parallel spins gain 138 meV per Ru on leaving the crystal's symmetry, under which the electrons share a degenerate level's orbitals equally. That comes from filling some of those orbitals rather than others, together with the distortion, and mostly from the filling if the atoms hardly move. The comparison of the orders allows for it.", "The list is from before parallel spins gained 138 meV per Ru, so its differences hold much of that gain, and aren't couplings of the spins.", "Without a U, the gap in r²SCAN of a compound with moments on an open d shell can be several times too narrow.", "The ground state leaves out spin–orbit coupling, which is strong on Ru, and can change or remove the moments, and with them the order and any gap."]}}